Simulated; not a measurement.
{"formula": "LaAgSi2", "space_group": "P2_1/m", "property": "optical response and colour of a metal", "method": {"name": "r²SCAN", "program": "dft", "known_error": "In our tests on 21 metals, its reflectance near 633 nm missed the measured one by 4 percentage points in the median, but by 19 to 28 in copper, TiN and AuAl₂, and in an earlier test by 38 in VN."}, "notes": ["The spectrum is that of independent particles, without local fields or spin–orbit coupling. The free electrons' damping isn't calculated, but taken as 0.1 eV. The transitions between bands are smeared by 0.1 eV, and their lifetimes, which would smooth peaks and dips, are left out.", "A reflectance is a flat surface's at normal incidence, and the colour is that of its mirror reflection in daylight. They and ε are means over polarisations. The film is free-standing and has that mean ε, and the sunlight is AM1.5G. The sphere is far smaller than the wavelength, and a value for a range is a mean over photon energy.", "r²SCAN puts the filled d bands of Ag too high, so any transitions from them begin too low, in a true metal by some tenths of an eV. r²SCAN misplaces the f levels of La, so the transitions from or to them are unreliable.", "The lowest plasmon is taken as the first energy at which ε₁ rises through zero with an ε₂ under 2, or under 5 if that zero is sharp. The strongest peak of energy loss can lie far higher. Over 8 eV ε₁ often grazes zero, so the plasmon can be many eV wide, and another zero could have counted. Its energy hasn't been tested against measurement."], "values": {"unscreened_plasma_energy_of_free_electrons_eV": 2.81, "least_unscreened_plasma_energy_over_polarisations_eV": 1.9, "polarisation_of_plasmon_and_onset": "in the direction in which the crystal conducts best", "lowest_plasmon_eV": 13.59, "interband_onset_eV": null, "reflectance_percent": {"450 nm": 49, "550 nm": 51, "633 nm": 54, "650 nm": 53}, "permittivity_at_633_nm": {"ε1": 4.4, "ε2": 23}, "interband_ε2": {"0.5 eV": 36, "0.75 eV": 31, "1 eV": 26, "1.25 eV": 25, "1.5 eV": 24, "2 eV": 22, "3 eV": 15, "5 eV": 7.7}, "colour_CIELAB": {"L*": 77, "a*": 2, "b*": 3, "C*": 4}, "sunlight_absorbed_by_an_opaque_piece_percent": 47, "daylight_through_a_10_nm_film_percent": 24, "width_of_hyperbolic_range_eV": 0.0, "absorption_of_a_small_sphere_in_water_um2_per_um3": {"400 to 700 nm": 14, "700 to 1350 nm": 4.5}, "mean_interband_ε2_from_800_to_2500_nm": 28}, "structure": {"cell": {"a": 4.583, "b": 4.032, "c": 9.179, "beta": 99.66}, "sites": [["La", "2e", 0.0589, 0.25, 0.1913], ["Ag", "2e", 0.4072, 0.25, 0.6505], ["Si", "2e", 0.4727, 0.25, 0.9302], ["Si", "2e", 0.8511, 0.25, 0.5162]], "relaxed_in": "r²SCAN", "starting_structure": "a calculated one from the Alexandria database"}, "ground_state": {"method": "r²SCAN", "program": "dft", "energy_above_hull_meV_per_atom": 77, "magnetic_order": "none"}, "notes_on_the_results": {"notes": ["The free electrons' plasma energy is 2.81 eV (3.8 along b, 2.4 nearly perpendicular to the bc plane and 1.9 at 6° from c). The plasmon is given for light polarised in the direction in which the crystal conducts best. That polarisation's ε₁ first rises through zero at 1.61 eV, but with an ε₂ of 21 that is too damped to count as a plasmon. The lowest zero that is sharp, or has little loss, is the plasmon at 13.59 eV.", "For light polarised in the direction in which the crystal conducts best, the ε₂ of the transitions between bands is already over 1 at 0.3 eV, the lowest energy that is looked at, so no onset is given. A clear window, in which it stays under 1 just above the plasmon, is looked for only where the plasmon lies under 5 eV.", "At 633 nm, depending on the polarisation, the reflectance runs from 52 to 55%, a contrast of 3 points.", "The absorption of a small sphere of it in water has no strong, clear peak between 0.5 and 5 eV, but rises to 69 μm² per μm³ by 5 eV. The sphere's plasmon needs ε₁ near −3.5 and a small ε₂.", "From 0.3 eV, the lowest energy that is looked at, to 1.61 eV, ε₁ is negative for one polarisation and positive for another, and that is the widest of several such stretches. But to count as hyperbolic it has to be larger in size than ε₂ in both, and no such range is 0.05 eV wide. Within that stretch it comes nearest at 0.41 eV, where ε is −47 + 82i along b and 17 + 32i at 11° from c.", "The remaining notes are on the crystal's structure and ground state.", "The crystal lies 77 meV per atom above another structure of this formula, one from the Materials Project in space group Cmcm."]}, "run_times": {"this_property": ["r²SCAN single point with independent-particle optics (8 atoms, 360 k-points, 180-point k-mesh for the optics, 111 bands, k·p interpolation between the k-points): 2.0 min on 4 vCPUs (Intel Xeon)."]}}